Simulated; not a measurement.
{"material": "amorphous Tm₀.₈Ta₀.₂O₁.₇ on monolayer MoS₂", "family": "amorphous insulators on monolayer channels", "design": {"channel": "MoS2", "host": "Tm", "guest": "Ta", "share": 0.2, "nitrogen": 0}, "what": "one cell of amorphous Tm₀.₈Ta₀.₂O₁.₇", "formula": "Ta7Tm29O61", "method": "Quenched from the melt with the learned potential PET-MAD, which also gave the vibrations, and relaxed with its cell in r²SCAN (our DFT code). The gap with vibrations is from one snapshot, so its difference from the gap at rest is noisy. A gap is at Γ. It passes over one filled level for every 20 anions, and up to as many empty ones that are spread over fewer than ten atoms. The optical permittivity is from r²SCAN in VASP.", "check_against_measurements": {"summary": "This method failed its check, against 20 barriers for holes by photoemission on MoS₂ and WS₂ of one or more layers. A change of insulator was 1.31 eV off (root mean square), where 0.5 was allowed and predicting no change gives 1.28. The values were 1.0 eV off, and the worst, one each of TiO₂ and ZnO, 2.5 eV. Three changes of channel on silica were 0.95 eV off, against 0.57. Six conduction edges by internal photoemission were from 0.4 eV too low to 1.4 eV too high. These figures are from before hydrogen was tethered to the anions in the melt. The channel's gap, which the barrier for electrons subtracts, is unchecked, as are the density, the permittivity and the bonds.", "properties": {}}, "known_limit": "Where our DFT code holds a lanthanide's 4f shell in the core, it uses pslibrary's PAW files with an added f projector. That projector was set by agreement with VASP, so a repeat in VASP isn't wholly independent.", "caveats": ["The learned potential treated Tm as Lu. DFT has Tm with its 4f shell in the core, so the edges leave out any 4f levels.", "By our own rule, a cell is partly crystallised if its cations' strongest Bragg peak is over half a perfect crystal's. Glassy ones have 0.15 to 0.4 of it, and some lie between.", "The hybrid's gaps of these glasses can miss those of real films by about 2 eV either way. Silica's is 9.9 eV against a measured 8.9 (Afanas'ev and Stesmans, 2000)."], "quench_ps": 14.1, "partly_crystallised": false, "density_g_cm3": 9.146, "optical_permittivity_zz": 4.093, "gap_ev": {"r2scan": 4.093, "hse06": 5.165, "dielectric_dependent_pbe0": 5.861, "dielectric_dependent_pbe0_with_vibrations": 5.67}, "cations": {"Ta": {"anions_around": 5.857, "median_bond_angstrom": 1.978}, "Tm": {"anions_around": 6.724, "median_bond_angstrom": 2.252}}, "largest_force_left_ev_angstrom": 0.042, "structure_from_learned_potential": {"lattice_angstrom": [[10.942, 0.0, 0.0], [0.0, 10.942, 0.0], [0.0, 0.0, 10.942]], "sites_fractional": [["Ta", 0.7773, 0.2144, 0.2802], ["O", 0.6666, 0.0707, 0.3178], ["O", 0.2386, 0.7402, 0.1171], ["Tm", 0.5494, 0.1674, 0.4725], ["Tm", 0.3572, 0.889, 0.0446], ["Tm", 0.6219, 0.0017, 0.778], ["Tm", 0.3891, 0.3577, 0.751], ["Tm", 0.6952, 0.4521, 0.9753], ["O", 0.8809, 0.4157, 0.0242], ["O", 0.5881, 0.8095, 0.4214], ["O", 0.4483, 0.0058, 0.3912], ["Tm", 0.0742, 0.3066, 0.6828], ["O", 0.5012, 0.3351, 0.5778], ["O", 0.2528, 0.3614, 0.5922], ["O", 0.492, 0.0217, 0.1448], ["Tm", 0.4664, 0.3735, 0.2081], ["Tm", 0.8237, 0.7703, 0.8176], ["O", 0.1849, 0.1325, 0.715], ["Ta", 0.1273, 0.8232, 0.4962], ["Tm", 0.0132, 0.5114, 0.9072], ["O", 0.8298, 0.886, 0.4413], ["O", 0.0605, 0.8116, 0.3416], ["O", 0.2878, 0.8002, 0.4124], ["O", 0.0451, 0.1339, 0.0095], ["Tm", 0.6048, 0.7224, 0.0427], ["Ta", 0.7099, 0.8415, 0.5532], ["O", 0.4725, 0.7935, 0.1981], ["O", 0.7049, 0.4779, 0.5901], ["Tm", 0.2904, 0.5977, 0.9878], ["Ta", 0.6699, 0.3278, 0.6875], ["Ta", 0.569, 0.9244, 0.275], ["O", 0.4586, 0.999, 0.899], ["O", 0.7067, 0.8566, 0.1815], ["O", 0.2491, 0.8105, 0.6418], ["Tm", 0.3249, 0.1009, 0.2659], ["Tm", 0.1945, 0.6266, 0.7049], ["O", 0.5665, 0.2047, 0.7668], ["Tm", 0.8927, 0.2277, 0.9281], ["O", 0.5642, 0.8036, 0.6698], ["O", 0.0004, 0.3652, 0.5079], ["Tm", 0.3324, 0.6612, 0.2732], ["O", 0.8024, 0.9239, 0.6966], ["O", 0.7046, 0.6259, 0.8802], ["O", 0.383, 0.5269, 0.1376], ["O", 0.1342, 0.4798, 0.0552], ["Tm", 0.6907, 0.503, 0.3307], ["Tm", 0.5947, 0.6083, 0.7044], ["O", 0.9534, 0.6673, 0.1126], ["O", 0.7891, 0.3559, 0.807], ["O", 0.7311, 0.2261, 0.5615], ["O", 0.22, 0.9466, 0.8789], ["O", 0.9027, 0.143, 0.3704], ["Tm", 0.0701, 0.8092, 0.0452], ["O", 0.2471, 0.5033, 0.3857], ["Tm", 0.8649, 0.0709, 0.5535], ["Tm", 0.8841, 0.7769, 0.2754], ["O", 0.716, 0.1065, 0.925], ["O", 0.276, 0.4896, 0.8263], ["O", 0.0609, 0.3268, 0.8736], ["O", 0.0847, 0.302, 0.2108], ["O", 0.1168, 0.6837, 0.8813], ["O", 0.8315, 0.1584, 0.1301], ["O", 0.6631, 0.5617, 0.1459], ["O", 0.4369, 0.7265, 0.9507], ["O", 0.0232, 0.5081, 0.7133], ["Tm", 0.515, 0.1671, 0.9951], ["O", 0.1641, 0.1212, 0.3654], ["Tm", 0.0468, 0.9973, 0.7745], ["Ta", 0.3811, 0.4457, 0.4842], ["O", 0.3415, 0.2145, 0.8824], ["Tm", 0.802, 0.9716, 0.0393], ["O", 0.623, 0.3022, 0.3337], ["Tm", 0.9114, 0.5377, 0.5514], ["O", 0.0637, 0.6761, 0.5536], ["O", 0.9382, 0.1522, 0.7261], ["O", 0.8336, 0.3774, 0.2757], ["Tm", 0.1499, 0.31, 0.3951], ["O", 0.5596, 0.4417, 0.8022], ["O", 0.491, 0.5236, 0.3687], ["Tm", 0.4162, 0.866, 0.5471], ["O", 0.5953, 0.3198, 0.0711], ["O", 0.2186, 0.9959, 0.1443], ["O", 0.9439, 0.8919, 0.9092], ["O", 0.95, 0.923, 0.1573], ["O", 0.7781, 0.6955, 0.6322], ["O", 0.3736, 0.2851, 0.3771], ["Ta", 0.32, 0.0605, 0.795], ["O", 0.6472, 0.0097, 0.566], ["O", 0.4158, 0.0306, 0.6551], ["Tm", 0.9772, 0.4786, 0.1839], ["O", 0.4051, 0.565, 0.6128], ["O", 0.6899, 0.8607, 0.9224], ["Tm", 0.1786, 0.2839, 0.0293], ["O", 0.8549, 0.6025, 0.3683], ["O", 0.357, 0.2374, 0.1231], ["Tm", 0.0426, 0.0871, 0.2074], ["O", 0.0383, 0.9507, 0.5806]]}, "structure_after_r2scan": {"lattice_angstrom": [[10.975, 0.128, 0.212], [0.128, 10.688, 0.421], [0.212, 0.421, 11.076]], "sites_fractional": [["Ta", 0.7678, 0.1952, 0.25], ["O", 0.6847, 0.0313, 0.2416], ["O", 0.2344, 0.7419, 0.099], ["Tm", 0.5346, 0.1729, 0.5012], ["Tm", 0.3617, 0.8992, 0.0411], ["Tm", 0.6317, 0.0235, 0.7814], ["Tm", 0.3784, 0.3915, 0.7471], ["Tm", 0.7394, 0.4299, 0.025], ["O", 0.9241, 0.415, 0.0251], ["O", 0.5762, 0.8079, 0.4347], ["O", 0.463, 0.0158, 0.3879], ["Tm", 0.0718, 0.3055, 0.6783], ["O", 0.4891, 0.3501, 0.5827], ["O", 0.2467, 0.3481, 0.5884], ["O", 0.4833, 0.0172, 0.1422], ["Tm", 0.4876, 0.3793, 0.2217], ["Tm", 0.8377, 0.7743, 0.8342], ["O", 0.1838, 0.12, 0.6952], ["Ta", 0.1257, 0.8823, 0.4634], ["Tm", 0.0436, 0.5101, 0.8947], ["O", 0.821, 0.7758, 0.4547], ["O", 0.0511, 0.8607, 0.3194], ["O", 0.2876, 0.8109, 0.4064], ["O", 0.0617, 0.1215, 0.0182], ["Tm", 0.5889, 0.682, 0.0895], ["Ta", 0.7082, 0.847, 0.5614], ["O", 0.4597, 0.7912, 0.2045], ["O", 0.7425, 0.4546, 0.5664], ["Tm", 0.3041, 0.5945, 0.9963], ["Ta", 0.6622, 0.3648, 0.708], ["Ta", 0.5668, 0.9064, 0.2791], ["O", 0.4585, 0.0165, 0.8951], ["O", 0.699, 0.8044, 0.1933], ["O", 0.2238, 0.8581, 0.6313], ["Tm", 0.3377, 0.1051, 0.2559], ["Tm", 0.1753, 0.6568, 0.6738], ["O", 0.5353, 0.2747, 0.8159], ["Tm", 0.9143, 0.201, 0.9179], ["O", 0.5549, 0.8353, 0.6678], ["O", 0.995, 0.2763, 0.5087], ["Tm", 0.3101, 0.6717, 0.2731], ["O", 0.7934, 0.9293, 0.6902], ["O", 0.7108, 0.6141, 0.9373], ["O", 0.4176, 0.552, 0.1397], ["O", 0.157, 0.4696, 0.0529], ["Tm", 0.7163, 0.4666, 0.3641], ["Tm", 0.5805, 0.6817, 0.8017], ["O", 0.9776, 0.6617, 0.1156], ["O", 0.7761, 0.3655, 0.8284], ["O", 0.6868, 0.1991, 0.6436], ["O", 0.2263, 0.9411, 0.8793], ["O", 0.8848, 0.1188, 0.3509], ["Tm", 0.0618, 0.8263, 0.0223], ["O", 0.2398, 0.492, 0.3619], ["Tm", 0.8663, 0.1202, 0.5561], ["Tm", 0.8913, 0.7565, 0.2681], ["O", 0.7033, 0.1117, 0.9259], ["O", 0.2541, 0.5314, 0.8233], ["O", 0.0743, 0.3202, 0.8668], ["O", 0.1109, 0.266, 0.2261], ["O", 0.0454, 0.7241, 0.8391], ["O", 0.848, 0.1531, 0.1062], ["O", 0.6565, 0.5184, 0.181], ["O", 0.4513, 0.724, 0.9437], ["O", 0.0245, 0.5133, 0.6885], ["Tm", 0.5181, 0.1804, 0.9952], ["O", 0.1818, 0.0613, 0.392], ["Tm", 0.0572, 0.9719, 0.7464], ["Ta", 0.3663, 0.4502, 0.4785], ["O", 0.3129, 0.2221, 0.8688], ["Tm", 0.7696, 0.9653, 0.0508], ["O", 0.6387, 0.2758, 0.3574], ["Tm", 0.8983, 0.5961, 0.5531], ["O", 0.0615, 0.718, 0.5269], ["O", 0.9458, 0.1467, 0.7341], ["O", 0.8347, 0.3594, 0.2436], ["Tm", 0.1614, 0.2639, 0.4107], ["O", 0.5463, 0.5024, 0.7526], ["O", 0.4968, 0.5121, 0.375], ["Tm", 0.4077, 0.8802, 0.5412], ["O", 0.6266, 0.2812, 0.1125], ["O", 0.2306, 0.0071, 0.143], ["O", 0.9256, 0.9312, 0.9055], ["O", 0.9327, 0.9123, 0.1396], ["O", 0.7614, 0.6931, 0.6783], ["O", 0.3775, 0.272, 0.38], ["Ta", 0.3175, 0.0711, 0.7896], ["O", 0.6857, 0.0175, 0.5031], ["O", 0.4314, 0.0562, 0.651], ["Tm", 0.0011, 0.4635, 0.1919], ["O", 0.3432, 0.58, 0.5834], ["O", 0.6776, 0.8562, 0.9158], ["Tm", 0.1866, 0.2655, 0.0295], ["O", 0.895, 0.5604, 0.3563], ["O", 0.3734, 0.2609, 0.1153], ["Tm", 0.0381, 0.0618, 0.209], ["O", 0.0081, 0.9722, 0.5605]]}, "run_times": ["r²SCAN and HSE06 on the channel in our DFT code, 2 runs (3 to 12 atoms): 8 to 30 s each on 16 vCPUs (AMD EPYC, Intel Xeon).", "melt, quench and vibrations of the glass with PET-MAD, 6 runs (97 atoms): 732 to 1,465 s each on 4 vCPUs (AMD EPYC, Intel Xeon).", "r²SCAN relaxation of the glass in our DFT code, 6 runs (97 atoms): 130 to 481 s each on 16 vCPUs (AMD EPYC, Intel Xeon).", "levels of the glass in our DFT code, once with HSE06 and twice with dielectric-dependent PBE0, 6 runs (97 atoms): 181 to 296 s each on 16 vCPUs (AMD EPYC).", "melt and quench of the film with PET-MAD, 16 runs (120 atoms): 711 to 1,988 s each on 4 vCPUs (AMD EPYC, Intel Xeon).", "relaxation of the sheet on the film with PET-MAD and D3, 16 runs (156 atoms): 234 to 1,237 s each on 4 vCPUs (AMD EPYC, Intel Xeon).", "r²SCAN+rVV10 relaxation of the stack in our DFT code, 16 runs (156 atoms): 74 to 177 s each on 16 vCPUs (AMD EPYC, Intel Xeon)."]}